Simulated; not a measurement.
{"formula": "RbNdP4O12", "space_group": "C2/c", "property": "infrared spectrum", "method": {"name": "r²SCAN, from the harmonic vibrations at Γ and the Born charges", "program": "our DFT code", "known_error": "In our tests of r²SCAN on 200 measured infrared and Raman lines of 41 crystals, half of the frequencies were within 1.6% and nine in ten within 7%, soft ones worst, but no intensity was compared with a measurement; none of those tests used our PAW files with 4f in the core."}, "notes": ["By symmetry, the optical modes are 26Ag + 28Bg, seen in Raman spectra alone; and 25Au + 26Bu, seen in infrared spectra alone.", "Only a few kinds of bond are examined in naming a mode's motion, so it may also stretch others.", "The lines are at their harmonic, transverse frequencies. Stability away from Γ wasn't calculated. Intensities are areas, averaged over directions and for a mole of the formula as it's written. A relative one has the largest as 100, and is null where symmetry forbids the line. Brackets give the direction of the field that is absorbed. Only the main shares of the kinetic energy are given.", "The remaining notes are on the crystal's structure and ground state.", "Nd is calculated as trivalent, with its 4f electrons held in the core, so their moment and levels are left out. Its PAW file is pslibrary's, regenerated with an added f projector that was set by agreement with VASP.", "The gap in r²SCAN is usually too narrow, but the 4f levels that are left out, above all Pr's and Tb's, can really lie inside a wide gap, and make the real one narrower still."], "caution": "Some of these results are doubtful; see the notes after them.", "values": {"infrared_active_lines": 51, "strongest_line_cm-1": 990, "its_intensity_km_per_mol": 2481, "total_intensity_km_per_mol": 13000, "highest_polar_longitudinal_frequency_cm-1": 1350, "lines": [{"frequency_cm-1": 38, "symmetry": "Bu (⊥ b)", "relative_intensity": 0, "raman_active": false, "kinetic_energy": "Rb 74%"}, {"frequency_cm-1": 40, "symmetry": "Bg", "relative_intensity": null, "raman_active": true, "kinetic_energy": "Rb 98%"}, {"frequency_cm-1": 69, "symmetry": "Bg", "relative_intensity": null, "raman_active": true, "kinetic_energy": "O 60%"}, {"frequency_cm-1": 72, "symmetry": "Ag", "relative_intensity": null, "raman_active": true, "kinetic_energy": "Rb 69%, O 18%"}, {"frequency_cm-1": 77, "symmetry": "Bg", "relative_intensity": null, "raman_active": true, "kinetic_energy": "Rb 76%, O 18%"}, {"frequency_cm-1": 80, "symmetry": "Au (∥ b)", "relative_intensity": 0, "raman_active": false, "kinetic_energy": "Rb 42%, O 35%, P 19%"}, {"frequency_cm-1": 81, "symmetry": "Ag", "relative_intensity": null, "raman_active": true, "kinetic_energy": "O 89%", "motion": "bends P₄O₁₂ groups"}, {"frequency_cm-1": 81, "symmetry": "Bu (⊥ b)", "relative_intensity": 0, "raman_active": false, "kinetic_energy": "Rb 68%"}, {"frequency_cm-1": 97, "symmetry": "Bu (⊥ b)", "relative_intensity": 0, "raman_active": false, "kinetic_energy": "O 51%, P 25%, Rb 23%", "motion": "shifts P₄O₁₂ groups"}, {"frequency_cm-1": 107, "symmetry": "Ag", "relative_intensity": null, "raman_active": true, "kinetic_energy": "O 54%, Nd 21%, P 16%", "motion": "turns P₄O₁₂ groups"}, {"frequency_cm-1": 107, "symmetry": "Au (∥ b)", "relative_intensity": 0, "raman_active": false, "kinetic_energy": "O 43%, Rb 38%, P 19%"}, {"frequency_cm-1": 116, "symmetry": "Bg", "relative_intensity": null, "raman_active": true, "kinetic_energy": "O 65%, Nd 23%"}, {"frequency_cm-1": 119, "symmetry": "Ag", "relative_intensity": null, "raman_active": true, "kinetic_energy": "Nd 48%, O 33%"}, {"frequency_cm-1": 127, "symmetry": "Bg", "relative_intensity": null, "raman_active": true, "kinetic_energy": "Nd 62%, O 27%"}, {"frequency_cm-1": 135, "symmetry": "Ag", "relative_intensity": null, "raman_active": true, "kinetic_energy": "O 72%, P 20%", "motion": "turns P₄O₁₂ groups"}, {"frequency_cm-1": 137, "symmetry": "Au (∥ b)", "relative_intensity": 2, "raman_active": false, "kinetic_energy": "O 57%, Nd 25%, P 18%"}, {"frequency_cm-1": 138, "symmetry": "Bg", "relative_intensity": null, "raman_active": true, "kinetic_energy": "O 76%", "motion": "bends P₄O₁₂ groups"}, {"frequency_cm-1": 147, "symmetry": "Bg", "relative_intensity": null, "raman_active": true, "kinetic_energy": "O 53%, Nd 26%, P 21%", "motion": "turns P₄O₁₂ groups"}, {"frequency_cm-1": 148, "symmetry": "Bu (⊥ b)", "relative_intensity": 3, "raman_active": false, "kinetic_energy": "O 81%", "motion": "bends P₄O₁₂ groups"}, {"frequency_cm-1": 153, "symmetry": "Au (∥ b)", "relative_intensity": 0, "raman_active": false, "kinetic_energy": "O 59%, P 36%", "motion": "shifts P₄O₁₂ groups"}, {"frequency_cm-1": 162, "symmetry": "Bu (⊥ b)", "relative_intensity": 0, "raman_active": false, "kinetic_energy": "O 79%", "motion": "bends P₄O₁₂ groups"}, {"frequency_cm-1": 164, "symmetry": "Ag", "relative_intensity": null, "raman_active": true, "kinetic_energy": "O 71%, P 25%", "motion": "turns P₄O₁₂ groups"}, {"frequency_cm-1": 166, "symmetry": "Bu (⊥ b)", "relative_intensity": 9, "raman_active": false, "kinetic_energy": "Nd 50%, O 34%"}, {"frequency_cm-1": 176, "symmetry": "Au (∥ b)", "relative_intensity": 4, "raman_active": false, "kinetic_energy": "O 53%, Nd 36%"}, {"frequency_cm-1": 179, "symmetry": "Bu (⊥ b)", "relative_intensity": 8, "raman_active": false, "kinetic_energy": "Nd 51%, O 37%"}, {"frequency_cm-1": 179, "symmetry": "Bg", "relative_intensity": null, "raman_active": true, "kinetic_energy": "O 70%, P 19%", "motion": "turns P₄O₁₂ groups"}, {"frequency_cm-1": 181, "symmetry": "Ag", "relative_intensity": null, "raman_active": true, "kinetic_energy": "O 71%"}, {"frequency_cm-1": 182, "symmetry": "Au (∥ b)", "relative_intensity": 0, "raman_active": false, "kinetic_energy": "O 90%", "motion": "bends P₄O₁₂ groups"}, {"frequency_cm-1": 193, "symmetry": "Bg", "relative_intensity": null, "raman_active": true, "kinetic_energy": "Nd 44%, O 42%"}, {"frequency_cm-1": 213, "symmetry": "Bg", "relative_intensity": null, "raman_active": true, "kinetic_energy": "O 90%", "motion": "bends P₄O₁₂ groups"}, {"frequency_cm-1": 216, "symmetry": "Bu (⊥ b)", "relative_intensity": 4, "raman_active": false, "kinetic_energy": "O 85%", "motion": "bends P₄O₁₂ groups"}, {"frequency_cm-1": 225, "symmetry": "Au (∥ b)", "relative_intensity": 0, "raman_active": false, "kinetic_energy": "O 91%", "motion": "bends P₄O₁₂ groups"}, {"frequency_cm-1": 231, "symmetry": "Ag", "relative_intensity": null, "raman_active": true, "kinetic_energy": "O 91%", "motion": "bends P₄O₁₂ groups"}, {"frequency_cm-1": 236, "symmetry": "Ag", "relative_intensity": null, "raman_active": true, "kinetic_energy": "O 67%, P 29%", "motion": "bends P₄O₁₂ groups"}, {"frequency_cm-1": 245, "symmetry": "Bg", "relative_intensity": null, "raman_active": true, "kinetic_energy": "O 67%, P 32%", "motion": "bends P₄O₁₂ groups"}, {"frequency_cm-1": 251, "symmetry": "Bu (⊥ b)", "relative_intensity": 0, "raman_active": false, "kinetic_energy": "O 98%", "motion": "bends P₄O₁₂ groups"}, {"frequency_cm-1": 258, "symmetry": "Au (∥ b)", "relative_intensity": 0, "raman_active": false, "kinetic_energy": "O 99%", "motion": "bends P₄O₁₂ groups"}, {"frequency_cm-1": 298, "symmetry": "Bu (⊥ b)", "relative_intensity": 0, "raman_active": false, "kinetic_energy": "O 95%", "motion": "bends P₄O₁₂ groups"}, {"frequency_cm-1": 299, "symmetry": "Au (∥ b)", "relative_intensity": 0, "raman_active": false, "kinetic_energy": "O 96%", "motion": "bends P₄O₁₂ groups"}, {"frequency_cm-1": 311, "symmetry": "Bu (⊥ b)", "relative_intensity": 1, "raman_active": false, "kinetic_energy": "O 87%", "motion": "bends P₄O₁₂ groups"}, {"frequency_cm-1": 315, "symmetry": "Au (∥ b)", "relative_intensity": 0, "raman_active": false, "kinetic_energy": "O 85%", "motion": "bends P₄O₁₂ groups"}, {"frequency_cm-1": 317, "symmetry": "Bg", "relative_intensity": null, "raman_active": true, "kinetic_energy": "O 84%, P 16%", "motion": "bends P₄O₁₂ groups"}, {"frequency_cm-1": 321, "symmetry": "Ag", "relative_intensity": null, "raman_active": true, "kinetic_energy": "O 86%", "motion": "bends P₄O₁₂ groups"}, {"frequency_cm-1": 330, "symmetry": "Bg", "relative_intensity": null, "raman_active": true, "kinetic_energy": "O 87%", "motion": "bends P₄O₁₂ groups"}, {"frequency_cm-1": 332, "symmetry": "Bu (⊥ b)", "relative_intensity": 4, "raman_active": false, "kinetic_energy": "O 93%", "motion": "bends P₄O₁₂ groups"}, {"frequency_cm-1": 336, "symmetry": "Ag", "relative_intensity": null, "raman_active": true, "kinetic_energy": "O 87%", "motion": "bends P₄O₁₂ groups"}, {"frequency_cm-1": 342, "symmetry": "Au (∥ b)", "relative_intensity": 0, "raman_active": false, "kinetic_energy": "O 93%", "motion": "bends P₄O₁₂ groups"}, {"frequency_cm-1": 355, "symmetry": "Bg", "relative_intensity": null, "raman_active": true, "kinetic_energy": "O 89%", "motion": "bends P₄O₁₂ groups"}, {"frequency_cm-1": 362, "symmetry": "Ag", "relative_intensity": null, "raman_active": true, "kinetic_energy": "O 84%, P 15%", "motion": "bends P₄O₁₂ groups"}, {"frequency_cm-1": 384, "symmetry": "Bu (⊥ b)", "relative_intensity": 1, "raman_active": false, "kinetic_energy": "O 92%", "motion": "bends P₄O₁₂ groups"}, {"frequency_cm-1": 389, "symmetry": "Au (∥ b)", "relative_intensity": 2, "raman_active": false, "kinetic_energy": "O 90%", "motion": "bends P₄O₁₂ groups"}, {"frequency_cm-1": 397, "symmetry": "Ag", "relative_intensity": null, "raman_active": true, "kinetic_energy": "O 76%, P 24%", "motion": "bends P₄O₁₂ groups"}, {"frequency_cm-1": 397, "symmetry": "Bg", "relative_intensity": null, "raman_active": true, "kinetic_energy": "O 74%, P 25%", "motion": "bends P₄O₁₂ groups"}, {"frequency_cm-1": 455, "symmetry": "Bg", "relative_intensity": null, "raman_active": true, "kinetic_energy": "O 84%, P 16%", "motion": "bends P₄O₁₂ groups"}, {"frequency_cm-1": 457, "symmetry": "Ag", "relative_intensity": null, "raman_active": true, "kinetic_energy": "O 85%", "motion": "bends P₄O₁₂ groups"}, {"frequency_cm-1": 458, "symmetry": "Bg", "relative_intensity": null, "raman_active": true, "kinetic_energy": "O 61%, P 39%", "motion": "bends P₄O₁₂ groups"}, {"frequency_cm-1": 460, "symmetry": "Ag", "relative_intensity": null, "raman_active": true, "kinetic_energy": "O 60%, P 40%", "motion": "bends P₄O₁₂ groups"}, {"frequency_cm-1": 468, "symmetry": "Bu (⊥ b)", "relative_intensity": 0, "raman_active": false, "kinetic_energy": "O 73%, P 27%", "motion": "bends P₄O₁₂ groups"}, {"frequency_cm-1": 470, "symmetry": "Au (∥ b)", "relative_intensity": 1, "raman_active": false, "kinetic_energy": "O 72%, P 26%", "motion": "bends P₄O₁₂ groups"}, {"frequency_cm-1": 477, "symmetry": "Bu (⊥ b)", "relative_intensity": 21, "raman_active": false, "kinetic_energy": "O 71%, P 29%", "motion": "bends P₄O₁₂ groups"}, {"frequency_cm-1": 480, "symmetry": "Au (∥ b)", "relative_intensity": 5, "raman_active": false, "kinetic_energy": "O 66%, P 34%", "motion": "bends P₄O₁₂ groups"}, {"frequency_cm-1": 493, "symmetry": "Bg", "relative_intensity": null, "raman_active": true, "kinetic_energy": "O 74%, P 25%", "motion": "bends P₄O₁₂ groups"}, {"frequency_cm-1": 494, "symmetry": "Ag", "relative_intensity": null, "raman_active": true, "kinetic_energy": "O 74%, P 25%", "motion": "bends P₄O₁₂ groups"}, {"frequency_cm-1": 496, "symmetry": "Bu (⊥ b)", "relative_intensity": 0, "raman_active": false, "kinetic_energy": "O 72%, P 27%", "motion": "bends P₄O₁₂ groups"}, {"frequency_cm-1": 499, "symmetry": "Au (∥ b)", "relative_intensity": 26, "raman_active": false, "kinetic_energy": "O 72%, P 28%", "motion": "bends P₄O₁₂ groups"}, {"frequency_cm-1": 529, "symmetry": "Bu (⊥ b)", "relative_intensity": 5, "raman_active": false, "kinetic_energy": "O 69%, P 31%", "motion": "bends P₄O₁₂ groups"}, {"frequency_cm-1": 533, "symmetry": "Au (∥ b)", "relative_intensity": 5, "raman_active": false, "kinetic_energy": "O 72%, P 28%", "motion": "bends P₄O₁₂ groups"}, {"frequency_cm-1": 541, "symmetry": "Bg", "relative_intensity": null, "raman_active": true, "kinetic_energy": "O 79%, P 21%", "motion": "bends P₄O₁₂ groups"}, {"frequency_cm-1": 542, "symmetry": "Ag", "relative_intensity": null, "raman_active": true, "kinetic_energy": "O 80%, P 20%", "motion": "bends P₄O₁₂ groups"}, {"frequency_cm-1": 572, "symmetry": "Au (∥ b)", "relative_intensity": 0, "raman_active": false, "kinetic_energy": "O 69%, P 31%", "motion": "bends P₄O₁₂ groups"}, {"frequency_cm-1": 573, "symmetry": "Bu (⊥ b)", "relative_intensity": 9, "raman_active": false, "kinetic_energy": "O 70%, P 29%", "motion": "bends P₄O₁₂ groups"}, {"frequency_cm-1": 576, "symmetry": "Bg", "relative_intensity": null, "raman_active": true, "kinetic_energy": "O 81%, P 19%", "motion": "bends P₄O₁₂ groups"}, {"frequency_cm-1": 580, "symmetry": "Ag", "relative_intensity": null, "raman_active": true, "kinetic_energy": "O 79%, P 21%", "motion": "bends P₄O₁₂ groups"}, {"frequency_cm-1": 672, "symmetry": "Bg", "relative_intensity": null, "raman_active": true, "kinetic_energy": "O 56%, P 43%", "motion": "stretches P–O symmetrically"}, {"frequency_cm-1": 674, "symmetry": "Ag", "relative_intensity": null, "raman_active": true, "kinetic_energy": "O 58%, P 42%", "motion": "stretches P–O symmetrically"}, {"frequency_cm-1": 690, "symmetry": "Bu (⊥ b)", "relative_intensity": 5, "raman_active": false, "kinetic_energy": "P 63%, O 37%", "motion": "stretches P–O"}, {"frequency_cm-1": 698, "symmetry": "Au (∥ b)", "relative_intensity": 11, "raman_active": false, "kinetic_energy": "P 61%, O 39%", "motion": "stretches P–O"}, {"frequency_cm-1": 721, "symmetry": "Bu (⊥ b)", "relative_intensity": 11, "raman_active": false, "kinetic_energy": "P 52%, O 48%", "motion": "stretches P–O"}, {"frequency_cm-1": 742, "symmetry": "Au (∥ b)", "relative_intensity": 0, "raman_active": false, "kinetic_energy": "O 53%, P 47%", "motion": "stretches P–O"}, {"frequency_cm-1": 790, "symmetry": "Bg", "relative_intensity": null, "raman_active": true, "kinetic_energy": "P 72%, O 28%", "motion": "stretches P–O"}, {"frequency_cm-1": 806, "symmetry": "Ag", "relative_intensity": null, "raman_active": true, "kinetic_energy": "P 71%, O 29%", "motion": "stretches P–O"}, {"frequency_cm-1": 909, "symmetry": "Bg", "relative_intensity": null, "raman_active": true, "kinetic_energy": "O 88%", "motion": "stretches P–O antisymmetrically"}, {"frequency_cm-1": 909, "symmetry": "Ag", "relative_intensity": null, "raman_active": true, "kinetic_energy": "O 88%", "motion": "stretches P–O antisymmetrically"}, {"frequency_cm-1": 990, "symmetry": "Au (∥ b)", "relative_intensity": 100, "raman_active": false, "kinetic_energy": "O 79%, P 21%", "motion": "stretches P–O"}, {"frequency_cm-1": 995, "symmetry": "Bu (⊥ b)", "relative_intensity": 0, "raman_active": false, "kinetic_energy": "O 80%, P 20%", "motion": "stretches P–O"}, {"frequency_cm-1": 1006, "symmetry": "Au (∥ b)", "relative_intensity": 2, "raman_active": false, "kinetic_energy": "O 79%, P 21%", "motion": "stretches P–O"}, {"frequency_cm-1": 1011, "symmetry": "Bu (⊥ b)", "relative_intensity": 98, "raman_active": false, "kinetic_energy": "O 80%, P 20%", "motion": "stretches P–O"}, {"frequency_cm-1": 1054, "symmetry": "Bg", "relative_intensity": null, "raman_active": true, "kinetic_energy": "O 82%, P 18%", "motion": "stretches P–O"}, {"frequency_cm-1": 1060, "symmetry": "Ag", "relative_intensity": null, "raman_active": true, "kinetic_energy": "O 88%", "motion": "stretches P–O"}, {"frequency_cm-1": 1075, "symmetry": "Bg", "relative_intensity": null, "raman_active": true, "kinetic_energy": "O 86%", "motion": "stretches P–O symmetrically"}, {"frequency_cm-1": 1078, "symmetry": "Ag", "relative_intensity": null, "raman_active": true, "kinetic_energy": "O 79%, P 21%", "motion": "stretches P–O symmetrically"}, {"frequency_cm-1": 1112, "symmetry": "Au (∥ b)", "relative_intensity": 3, "raman_active": false, "kinetic_energy": "O 79%, P 21%", "motion": "stretches P–O"}, {"frequency_cm-1": 1112, "symmetry": "Bu (⊥ b)", "relative_intensity": 0, "raman_active": false, "kinetic_energy": "O 79%, P 21%", "motion": "stretches P–O"}, {"frequency_cm-1": 1120, "symmetry": "Bu (⊥ b)", "relative_intensity": 17, "raman_active": false, "kinetic_energy": "O 80%, P 20%", "motion": "stretches P–O"}, {"frequency_cm-1": 1124, "symmetry": "Au (∥ b)", "relative_intensity": 5, "raman_active": false, "kinetic_energy": "O 80%, P 20%", "motion": "stretches P–O"}, {"frequency_cm-1": 1157, "symmetry": "Bg", "relative_intensity": null, "raman_active": true, "kinetic_energy": "O 70%, P 30%", "motion": "stretches P–O symmetrically"}, {"frequency_cm-1": 1180, "symmetry": "Ag", "relative_intensity": null, "raman_active": true, "kinetic_energy": "O 70%, P 30%", "motion": "stretches P–O symmetrically"}, {"frequency_cm-1": 1226, "symmetry": "Ag", "relative_intensity": null, "raman_active": true, "kinetic_energy": "O 55%, P 45%", "motion": "stretches P–O antisymmetrically"}, {"frequency_cm-1": 1231, "symmetry": "Bu (⊥ b)", "relative_intensity": 64, "raman_active": false, "kinetic_energy": "O 55%, P 45%", "motion": "stretches P–O antisymmetrically"}, {"frequency_cm-1": 1236, "symmetry": "Bg", "relative_intensity": null, "raman_active": true, "kinetic_energy": "O 55%, P 45%", "motion": "stretches P–O antisymmetrically"}, {"frequency_cm-1": 1246, "symmetry": "Au (∥ b)", "relative_intensity": 13, "raman_active": false, "kinetic_energy": "O 56%, P 44%", "motion": "stretches P–O antisymmetrically"}, {"frequency_cm-1": 1247, "symmetry": "Ag", "relative_intensity": null, "raman_active": true, "kinetic_energy": "O 55%, P 45%", "motion": "stretches P–O antisymmetrically"}, {"frequency_cm-1": 1262, "symmetry": "Bu (⊥ b)", "relative_intensity": 75, "raman_active": false, "kinetic_energy": "O 55%, P 45%", "motion": "stretches P–O antisymmetrically"}, {"frequency_cm-1": 1267, "symmetry": "Bg", "relative_intensity": null, "raman_active": true, "kinetic_energy": "O 55%, P 45%", "motion": "stretches P–O antisymmetrically"}, {"frequency_cm-1": 1350, "symmetry": "Au (∥ b)", "relative_intensity": 0, "raman_active": false, "kinetic_energy": "O 55%, P 45%", "motion": "stretches P–O antisymmetrically"}]}, "structure": {"cell": {"a": 7.905, "b": 12.802, "c": 10.685, "beta": 110.98}, "sites": [["Rb", "4e", 0, 0.1868, 0.25], ["Nd", "4e", 0, 0.8783, 0.25], ["P", "8f", 0.0388, 0.3339, 0.9922], ["P", "8f", 0.2167, 0.477, 0.441], ["O", "8f", 0.0624, 0.2528, 0.6064], ["O", "8f", 0.0674, 0.4316, 0.9098], ["O", "8f", 0.0977, 0.3753, 0.4376], ["O", "8f", 0.1488, 0.0089, 0.4208], ["O", "8f", 0.2066, 0.3037, 0.1049], ["O", "8f", 0.2234, 0.0318, 0.6749]], "relaxed_in": "r²SCAN", "starting_structure": "a measured one from the Crystallography Open Database"}, "ground_state": {"method": "r²SCAN", "program": "our DFT code", "energy_above_hull_meV_per_atom": 0, "magnetic_order_without_4f_moments": "none"}, "notes_on_the_results": {"notes": ["The second strongest line, at 1011 cm⁻¹, is 98% as strong as the strongest, so a small error could make them change places.", "The Born charges, as means over directions and each element's atoms, are 1.28 for Rb, 4.19 for Nd, 3.61 for P and −1.66 for O. A line's dipole needn't follow from the mean Born charges, since their principal values run from −3.38 to −0.90 for O."]}, "run_times": {"this_property": ["Our DFT code, r²SCAN DFPT Γ-point phonons, permittivity and Born charges with their ground state (36 atoms, 3×3×3 k-mesh): 20 min on 16 vCPUs (AMD EPYC)."]}}